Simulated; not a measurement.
{"formula": "LiMg3Rh2", "space_group": "P-3m1", "property": "optical response and colour of a metal", "method": {"name": "r²SCAN", "program": "dft", "known_error": "In our tests on 21 metals, its reflectance near 633 nm missed the measured one by 4 percentage points in the median, but by 19 to 28 in copper, TiN and AuAl₂, and in an earlier test by 38 in VN."}, "notes": ["The spectrum is that of independent particles, without local fields or spin–orbit coupling. The free electrons' damping isn't calculated, but taken as 0.1 eV. The transitions between bands are smeared by 0.1 eV, and their lifetimes, which would smooth peaks and dips, are left out.", "A reflectance is a flat surface's at normal incidence, and the colour is that of its mirror reflection in daylight. They and ε are means over polarisations. The film is free-standing and has that mean ε, and the sunlight is AM1.5G. The sphere is far smaller than the wavelength, and a value for a range is a mean over photon energy. The dip is the lowest clear local minimum from 390 to 750 nm, and its place is only rough.", "The lowest plasmon is taken as the first energy at which ε₁ rises through zero with an ε₂ under 2, or under 5 if that zero is sharp. The strongest peak of energy loss can lie far higher. Over 8 eV ε₁ often grazes zero, so the plasmon can be many eV wide, and another zero could have counted. Its energy hasn't been tested against measurement."], "values": {"unscreened_plasma_energy_of_free_electrons_eV": 4.35, "least_unscreened_plasma_energy_over_polarisations_eV": 4.13, "polarisation_of_plasmon_and_onset": "none, as they are those of the mean ε", "lowest_plasmon_eV": 14.11, "interband_onset_eV": null, "reflectance_percent": {"450 nm": 51, "550 nm": 61, "633 nm": 65, "650 nm": 66}, "permittivity_at_633_nm": {"ε1": -9.7, "ε2": 14}, "dip_in_reflectance": {"wavelength_nm": 420, "reflectance_percent": 48}, "interband_ε2": {"0.5 eV": 79, "0.75 eV": 46, "1 eV": 28, "1.25 eV": 24, "1.5 eV": 22, "2 eV": 13, "3 eV": 9.5, "5 eV": 2.9}, "plasmonic_quality_−ε1/ε2_at_633_nm": 0.7, "colour_CIELAB": {"L*": 82, "a*": 0, "b*": 9, "C*": 9}, "sunlight_absorbed_by_an_opaque_piece_percent": 34, "daylight_through_a_10_nm_film_percent": 34, "width_of_hyperbolic_range_eV": 0.0, "absorption_of_a_small_sphere_in_water_um2_per_um3": {"400 to 700 nm": 24, "700 to 1350 nm": 5.2}, "mean_interband_ε2_from_800_to_2500_nm": 37}, "structure": {"cell": {"a": 4.443, "c": 10.859}, "sites": [["Li", "2d", "1/3", "2/3", 0.1689], ["Mg", "2c", 0, 0, 0.2577], ["Mg", "2d", "1/3", "2/3", 0.4224], ["Mg", "2d", "1/3", "2/3", 0.9146], ["Rh", "1a", 0, 0, 0], ["Rh", "1b", 0, 0, 0.5], ["Rh", "2d", "1/3", "2/3", 0.6685]], "relaxed_in": "r²SCAN", "starting_structure": "a calculated one from the Alexandria database"}, "ground_state": {"method": "r²SCAN", "program": "dft", "energy_above_hull_meV_per_atom": 22, "magnetic_order": "none"}, "notes_on_the_results": {"notes": ["The free electrons' plasma energy is 4.35 eV (4.5 across c and 4.1 along c). The mean ε₁ first rises through zero at 5.98 eV, but with an ε₂ of 2.1 that is too damped to count as a plasmon. With such a loss a zero counts only if its width is under a fifth of its energy, and this one's width is 1.70 eV. The lowest zero that is sharp, or has little loss, is the plasmon at 14.11 eV.", "The mean ε₂ of the transitions between bands is already over 1 at 0.3 eV, the lowest energy that is looked at, so no onset is given. A clear window, in which it stays under 1 just above the plasmon, is looked for only where the plasmon lies under 5 eV.", "Between 0.5 and 5 eV, a small sphere of it in water absorbs with its most prominent peak at 4.86 eV, where its cross-section for each volume is 146 μm² per μm³ and ε is −2.4 + 3.1i for the polarisation that absorbs most. The sphere's plasmon needs ε₁ near −3.5 and a small ε₂.", "From 6.21 eV to 6.35 eV, ε₁ is negative for one polarisation and positive for another, and that is the widest of several such stretches. But to count as hyperbolic it has to be larger in size than ε₂ in both, and no such range is 0.05 eV wide. Within that stretch it comes nearest at 6.28 eV, where ε is 0.30 + 2.3i across c and −0.14 + 2.6i along c."]}, "run_times": {"this_property": ["r²SCAN single point with independent-particle optics (12 atoms, 400 k-points, 146 bands, k·p interpolation between the k-points): 2.1 min on 4 vCPUs (Intel Xeon)."]}}